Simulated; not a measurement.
{"formula": "Ca2PdGe3", "space_group": "Fmmm", "property": "orbital make-up of the electronic states", "method": {"name": "r²SCAN, with Löwdin's projections of the states", "program": "our DFT code", "known_error": "In our tests on 61 crystals, our DFT code and VASP agreed within 0.05 eV on a centre and 1 point on a share nine times in ten, but another choice of orbitals often changes a share by 10 to 60% of itself, and typically moves a centre by 0.1 eV, or by 0.3 for an early metal's d and 0.7 for a metal's p."}, "notes": ["Our DFT code projects the states on free atoms' orbitals, made orthogonal by Löwdin's method, and our own script averages over energy, so counts and shares are approximate.", "A shell's centre is the mean energy of the middle 80% of its filled states, over all its element's atoms, and its marks are the means around their 10% and 90% points. Its count includes its share of the bonds, so a formally empty shell has one too.", "Energies are from the Fermi level, and states are counted down to −12 eV, or −17 for Ge 4s and Ge 4p. A shell may have gaps between its marks, so its centre is a mean and needn't be a level. Weight in a distant band can pull a mark far out, and the centre too.", "Densities of states are of both spins, and are converged to about 5%, except beside narrow peaks and in dips. Those at the Fermi level are averaged over about 0.1 eV, so beside a steep edge they take in its tail.", "The rest of the states lies in shells that aren't named, such as most elements' outer s, or in no orbital, as between the atoms. Most metals' empty p shells aren't projected on, so their neighbours' counts and shares take in part of that weight.", "The empty d shell of Ca is projected on for the shares, and not for the counts.", "The d shell of Ca is wide enough to take in part of the neighbours' states, so its weight at the Fermi level can be too high."], "values": {"filled_shells": {"Pd 4d": {"electrons_per_atom": 9.5, "centre_eV": -3.17, "lower_mark_eV": -4.4, "upper_mark_eV": -1.8}, "Ge 4s": {"electrons_per_atom": 1.5, "centre_eV": -8.7, "lower_mark_eV": -11.1, "upper_mark_eV": -3.5}, "Ge 4p": {"electrons_per_atom": 3.3, "centre_eV": -2.78, "lower_mark_eV": -6.9, "upper_mark_eV": -0.6}}, "states_at_the_fermi_level_per_eV_per_atom": 0.35, "mean_states_per_eV_per_atom_in_ranges_from_the_fermi_level": {"−1.5 to 0 eV": 0.5, "−0.3 to 0 eV": 0.41, "0 to 0.3 eV": 0.31, "0 to 1.5 eV": 0.26}, "shares_at_the_fermi_level_percent": {"Ge 4p": 56, "Ca 3d": 25, "Pd 4d": 10, "Ge 4s": 1, "the rest": 7}, "states_at_the_fermi_level_per_eV_per_atom_of_its_element": {"Ca 3d": 0.27, "Pd 4d": 0.21, "Ge 4s": 0.01, "Ge 4p": 0.4}}, "structure": {"cell": {"a": 8.498, "b": 8.467, "c": 14.672}, "sites": [["Ca", "8f", 0.25, 0.25, 0.25], ["Ca", "8g", 0.2448, 0, 0], ["Pd", "8i", 0, 0, 0.1673], ["Ge", "8i", 0, 0, 0.3331], ["Ge", "16m", 0, 0.2496, 0.0835]], "relaxed_in": "r²SCAN", "starting_structure": "a calculated one from the Alexandria database"}, "ground_state": {"method": "r²SCAN", "program": "our DFT code", "energy_above_hull_meV_per_atom": 16, "magnetic_order": "none"}, "notes_on_the_results": {"notes": ["Within 1.5 eV of the Fermi level the density of states, per eV and atom and averaged over about 0.1 eV, is highest (0.79) at −1.30 eV. Within 1.5 eV of the Fermi level it is lowest (0.14) at +0.70 eV.", "The remaining notes are on the crystal's structure and ground state.", "The crystal lies 16 meV per atom above another structure of this formula, in space group P6/mmm."]}, "run_times": {"this_property": ["Our DFT code, r²SCAN single point with density of states, 2 runs (12 atoms, 7×7×7 k-mesh, 12×12×12 k-mesh for the density of states): 50 s to 2.1 min each on 16 vCPUs (Intel Xeon).", "Of these, the runs added for the analysis of the shells (methods run: r²SCAN) used 13 vCPU-minutes.", "Of these, the runs added for the analysis of the Fermi level (methods run: r²SCAN) used 33 vCPU-minutes.", "A calculation may also rest on runs that weren't added for it."]}}